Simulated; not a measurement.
{"material": "Re on GaP(110)", "family": "semiconductors under one contact", "design": {"semiconductor": "GaP", "face": "(110)", "contact": "Re"}, "name": "Re on GaP(110)", "semiconductor": "GaP", "semiconductor_face": "(110)", "contact": "Re", "contact_structure": "hcp", "contact_space_group": "P6_3/mmc", "spin": "none, so any magnetic order is left out", "terminating_element": null, "segregated_element": null, "method": "Periodic cells of alternating semiconductor and contact, each with two interfaces and its own orientation of the contact, which takes the strain. The learned potential PET-MAD chose each cell's endings and arrangement. Our DFT code then relaxed all but the semiconductor's middle in r²SCAN (PAW, 480 eV). A barrier joins r²SCAN's Fermi level to the bulk's HSE06 band edges through the electrostatic potential in that middle, with spin–orbit coupling in the valence edge. It and the interface energy are means of the cell's two interfaces. The interface energy is against the bulk semiconductor and the strained contact, whose strain energy is the learned potential's, at the chemical potentials given, which are in the middle of any range that is left free, and against the pure element for any added atoms. That with no reservoir has each cell at the potentials that favour it least, of those that the two crystals allow. A relaxation has settled once its forces are under 0.12 eV/Å and the next step promises under 0.03 eV, or once they are under 0.35 eV/Å and two steps have gained under 0.03 eV.", "check_against_measurements": {"summary": "The calculated electron barriers were compared with 84 published values, for cleanly laid metals and a few silicides on 16 semiconductors, and their difference between two semiconductors under one contact was 0.42 eV off (root mean square), or 0.38 eV without two partly finished cases. Diamond, SiC, GaN and ZnO were then set aside, as their barriers had been 0.6 to 1.2 eV off in separate checks of changing the contact, and on the other eleven it was 0.30 eV off, against 0.58 eV for predicting none, with barriers that were 0.16 eV too low on average, and nearly 0.4 eV on ZnS, ZnTe and CdTe. The difference between two contacts on one III–V crystal was worse than predicting none, and so was that between two nitrides or other such compounds on Si or Ge. On Ge, counting a later comparison, six of the seven contacts that were calculated under 0.35 eV measure 0.49 to 0.60. The ordered alloys, InAs, GaSb, AlSb, AlP, BP, BAs, BeTe, CdSe, the polar faces of CdS, compound contacts on any of these but Si and Ge, hole barriers, interface energies and the effect of changing the face are unchecked.", "properties": {"electron barrier": {"bar": "missed, with an error in a change of 0.42 eV, against a bar of 0.40 and 1.50 for predicting no change, once two partly finished cases are counted", "least_change_taken_as_resolved": "0.45 eV"}}, "failed": {"a barrier's change between two contacts on one III–V crystal": "an error in a change of 0.22 eV, against a bar of 0.40 and 0.17 for predicting no change", "a barrier's change between two nitrides or other such compounds on Si or Ge": "an error in a change of 0.36 eV, against a bar of 0.40 and 0.26 for predicting no change"}}, "notes": ["every interface is clean and at 0 K; the search lets the outer 3 to 4 Å of each crystal mix, which for a reactive metal can take up most or all of the contact, as that may be only 11 Å thick", "the search is short and can miss the lowest arrangement, and the barriers have no image lowering or band bending", "the k-mesh is shifted to leave out the zone's centre, so states at a band's very edge aren't sampled; a negative barrier means that the Fermi level lies in the band, and its size is rough", "VASP supplied the band edges' small steps from the k-mesh to the true extrema, and the spin–orbit shift"], "electron_barrier_eV": 0.99, "hole_barrier_eV": 1.24, "hse06_band_gap_eV": 2.23, "interface_energy_J_per_m2": 1.27, "interface_energy_with_no_reservoir_J_per_m2": 1.36, "values_are": "means over the cells", "cells_without_a_result": 0, "barrier_standard_error_eV": 0.1, "barrier_standard_error_is": "from the 0.14 eV by which such a contact's cells usually scatter", "chemical_potentials_against_the_elements_eV": {"Ga": -0.53, "P": -0.53, "Re": 0.0}, "cells": [{"contact_face": "(10-11)", "contact_strains_percent": [2.8, -2.4], "area_angstrom2": 84.0, "formula": "Ga59P62Re84", "electron_barrier_eV": 1.04, "hole_barrier_eV": 1.2, "interface_energy_J_per_m2": 1.17, "rough_electron_barriers_at_the_semiconductors_upper_and_lower_faces_from_the_field_in_its_middle_eV": [0.99, 1.09], "k_mesh": [4, 2, 1], "largest_force_eV_per_angstrom": 0.027, "relaxation_settled": true, "thickest_mixed_layer_angstrom": 0.0, "contact_atoms": 84, "contact_atoms_over_3.6_angstrom_from_the_semiconductors": 55, "structure_from_the_learned_potential": {"lattice_angstrom": [[3.854, 5.45, 0.0], [-11.561, 5.45, 0.0], [0.715, 0.728, 43.556]], "species": ["Re", "Re", "Re", "Re", "Re", "Re", "Re", "Re", "Re", "Re", "Re", "Re", "Re", "Re", "Re", "Re", "Re", "Re", "Re", "Re", "Re", "Re", "Re", "Re", "P", "P", "P", "P", "Ga", "Ga", "P", "Ga", "Ga", "Ga", "Ga", "Ga", "Ga", "P", "P", "P", "P", "P", "P", "P", "P", "Ga", "Ga", "Ga", "Ga", "Ga", "Ga", "Ga", "Ga", "P", "P", "P", "P", "Ga", "P", "Ga", "P", "Ga", "P", "Ga", "P", "Ga", "P", "Ga", "P", "Ga", "P", "Ga", "P", "Ga", "P", "Ga", "P", "Ga", "P", "Ga", "P", "Ga", "P", "Ga", "P", "Ga", "P", "Ga", "P", "Ga", "P", "Ga", "P", "Ga", "P", "Ga", "P", "Ga", "P", "Ga", "P", "Ga", "P", "Ga", "P", "Ga", "P", "Ga", "P", "Ga", "P", "Ga", "P", "P", "P", "P", "P", "Ga", "Ga", "Ga", "Ga", "Ga", "Ga", "Ga", "Ga", "P", "P", "P", "P", "P", "P", "P", "Ga", "Ga", "P", "Ga", "Ga", "Ga", "P", "Ga", "Ga", "P", "P", "P", "P", "Re", "Re", "Re", "Re", "Re", "Re", "Re", "Re", "Re", "Re", "Re", "Re", "Re", "Re", "Re", "Re", "Re", "Re", "Re", "Re", "Re", "Re", "Re", "Re", "Re", "Re", "Re", "Re", "Re", "Re", "Re", "Re", "Re", "Re", "Re", "Re", "Re", "Re", "Re", "Re", "Re", "Re", "Re", "Re", "Re", "Re", "Re", "Re", "Re", "Re", "Re", "Re", "Re", "Re", "Re", "Re", "Re", "Re", "Re", "Re"], "cartesian_positions_angstrom": [[1.693, 5.568, -17.788], [-3.463, 5.551, -17.773], [-9.214, 8.278, -17.77], [-4.083, 8.294, -17.767], [-8.582, 5.573, -17.768], [-2.795, 2.823, -17.754], [-7.284, 10.239, -17.436], [-0.873, 4.856, -17.417], [-6.62, 7.552, -17.421], [-1.512, 7.533, -17.394], [-6.022, 4.836, -17.402], [-0.211, 2.106, -17.364], [0.968, 3.926, -15.718], [-4.189, 3.867, -15.685], [-9.983, 6.634, -15.619], [-5.466, 9.379, -15.617], [-4.779, 6.653, -15.601], [0.358, 6.65, -15.481], [2.837, 5.843, -15.467], [-7.409, 5.98, -15.419], [-2.95, 8.621, -15.397], [-1.689, 3.179, -15.388], [-8.073, 8.636, -15.369], [-2.282, 5.846, -15.355], [-5.748, 4.911, -14.13], [-6.286, 7.721, -14.041], [-1.338, 7.556, -14.016], [-9.788, 8.121, -13.846], [-0.413, 4.772, -13.749], [-7.189, 10.493, -13.686], [-1.88, 1.63, -13.639], [-8.275, 4.762, -13.428], [-3.438, 5.031, -13.357], [-1.795, 8.153, -11.688], [-5.907, 8.05, -11.628], [1.937, 2.992, -11.55], [-1.847, 2.607, -11.462], [-0.081, 4.179, -11.488], [-7.609, 9.675, -11.504], [-3.888, 9.298, -11.428], [-3.737, 4.016, -11.355], [-9.578, 6.891, -9.727], [-5.818, 6.712, -9.695], [-1.917, 6.861, -9.67], [-1.905, 1.306, -9.551], [-7.747, 5.386, -9.618], [-7.625, 10.972, -9.573], [-0.035, 5.485, -9.556], [-3.814, 5.482, -9.545], [-5.793, 8.127, -7.746], [-9.597, 8.2, -7.74], [-1.927, 8.209, -7.72], [-1.92, 2.729, -7.67], [-7.664, 9.548, -7.705], [-7.74, 4.064, -7.688], [0.009, 4.076, -7.688], [-3.84, 4.098, -7.66], [-7.718, 5.447, -5.769], [-5.788, 6.801, -5.795], [-3.848, 5.467, -5.75], [-1.921, 6.825, -5.8], [0.02, 0.005, -5.769], [-9.625, 6.83, -5.807], [0.003, 5.454, -5.767], [-1.918, 1.351, -5.769], [-5.781, 8.175, -3.854], [-7.708, 4.088, -3.854], [-5.781, 2.725, -3.854], [-3.854, 4.088, -3.854], [1.927, 2.725, -3.854], [-7.708, 9.538, -3.854], [-1.927, 2.725, -3.854], [0.0, 4.088, -3.854], [-7.708, 5.45, -1.927], [-5.781, 6.812, -1.927], [-3.854, 5.45, -1.927], [-1.927, 6.812, -1.927], [0.0, 0.0, -1.927], [-9.634, 6.812, -1.927], [0.0, 5.45, -1.927], [-1.927, 1.362, -1.927], [-5.781, 8.175, 0.0], [-7.708, 4.088, 0.0], [-1.927, 8.175, 0.0], [-3.854, 4.088, 0.0], [1.927, 2.725, 0.0], [-7.708, 9.538, 0.0], [-1.927, 2.725, 0.0], [0.0, 4.088, 0.0], [-7.708, 5.45, 1.927], [-5.781, 6.812, 1.927], [-3.854, 5.45, 1.927], [-1.927, 6.812, 1.927], [0.0, 0.0, 1.927], [-9.634, 6.812, 1.927], [0.0, 5.45, 1.927], [-1.927, 1.362, 1.927], [-5.781, 8.175, 3.854], [-7.708, 4.088, 3.854], [-5.781, 2.725, 3.854], [-3.854, 4.088, 3.854], [1.927, 2.725, 3.854], [-7.708, 9.538, 3.854], [-1.927, 2.725, 3.854], [0.0, 4.088, 3.854], [-7.715, 5.449, 5.765], [-5.786, 6.799, 5.774], [-3.848, 5.453, 5.764], [-1.927, 6.818, 5.784], [0.0, 0.005, 5.777], [-9.633, 6.82, 5.802], [-0.015, 5.444, 5.766], [-1.939, 1.345, 5.789], [-0.036, 4.049, 7.676], [-7.724, 4.061, 7.677], [-3.838, 4.09, 7.692], [-7.702, 9.549, 7.721], [-1.912, 8.19, 7.698], [-5.799, 8.165, 7.685], [-9.638, 8.198, 7.726], [-1.951, 2.676, 7.732], [-7.784, 5.453, 9.555], [-3.821, 5.518, 9.557], [-0.034, 5.376, 9.594], [-7.673, 10.917, 9.642], [-5.825, 6.751, 9.578], [-1.892, 6.841, 9.64], [-1.962, 1.259, 9.669], [-9.632, 6.864, 9.688], [-0.048, 3.868, 11.43], [-7.821, 4.074, 11.433], [-3.802, 4.168, 11.444], [-1.931, 8.368, 11.431], [-5.743, 8.003, 11.534], [-7.613, 9.548, 11.582], [-2.088, 2.573, 11.606], [-9.54, 8.139, 11.7], [-0.267, 4.772, 13.467], [-7.568, 10.555, 13.572], [-3.406, 4.836, 13.645], [-8.242, 4.531, 13.676], [-1.896, 7.899, 13.677], [-5.604, 6.976, 13.685], [-2.539, 1.903, 13.921], [-9.143, 7.493, 13.978], [-7.312, 6.426, 15.22], [-0.86, 0.992, 15.279], [-2.111, 6.315, 15.306], [-1.534, 3.659, 15.341], [-7.972, 9.113, 15.332], [-9.899, 5.623, 15.389], [-6.621, 3.737, 15.426], [-4.134, 2.898, 15.456], [-4.794, 5.654, 15.592], [-5.408, 8.374, 15.586], [0.429, 5.696, 15.627], [0.927, 2.887, 15.638], [2.2, 4.719, 17.298], [-3.595, 7.437, 17.286], [-8.113, 4.787, 17.336], [-2.285, 2.032, 17.364], [-8.732, 7.44, 17.36], [-2.97, 4.713, 17.349], [0.268, 1.261, 17.662], [-1.005, 6.728, 17.673], [-6.794, 9.437, 17.67], [-6.161, 6.725, 17.68], [-5.509, 3.994, 17.726], [-0.365, 4.02, 17.727], [-4.33, 5.821, 19.458], [-4.966, 8.529, 19.448], [-9.464, 5.807, 19.459], [1.455, 3.08, 19.456], [0.812, 5.812, 19.464], [-3.67, 3.081, 19.478], [-6.908, 5.069, 19.806], [-7.547, 7.789, 19.796], [3.364, 5.059, 19.792], [-1.116, 2.334, 19.814], [-1.772, 5.068, 19.805], [-2.412, 7.788, 19.799], [-5.72, 6.88, 21.566], [-6.362, 9.6, 21.558], [0.704, 1.421, 21.569], [0.059, 4.152, 21.571], [-0.586, 6.875, 21.567], [-5.081, 4.152, 21.57], [-8.296, 6.135, 21.917], [-8.942, 8.859, 21.909], [1.98, 6.138, 21.917], [-2.516, 3.411, 21.921], [-3.159, 6.136, 21.915], [-3.802, 8.86, 21.907], [-7.112, 7.948, 23.675], [-7.754, 10.669, 23.664], [-0.691, 2.499, 23.685], [-1.332, 5.221, 23.686], [-1.972, 7.951, 23.682], [-6.457, 5.228, 23.687], [-9.699, 7.209, 24.017], [1.227, 4.474, 24.024], [0.569, 7.202, 24.015], [-3.906, 4.471, 24.026], [-4.55, 7.209, 24.016], [-5.191, 9.933, 24.01]]}, "structure_relaxed_in_r2scan": {"lattice_angstrom": [[3.854, 5.45, 0.0], [-11.561, 5.45, 0.0], [0.759, 0.706, 43.565]], "species": ["Re", "Re", "Re", "Re", "Re", "Re", "Re", "Re", "Re", "Re", "Re", "Re", "Re", "Re", "Re", "Re", "Re", "Re", "Re", "Re", "Re", "Re", "Re", "Re", "P", "P", "P", "P", "Ga", "Ga", "P", "Ga", "Ga", "Ga", "Ga", "Ga", "Ga", "P", "P", "P", "P", "P", "P", "P", "P", "Ga", "Ga", "Ga", "Ga", "Ga", "Ga", "Ga", "Ga", "P", "P", "P", "P", "Ga", "P", "Ga", "P", "Ga", "P", "Ga", "P", "Ga", "P", "Ga", "P", "Ga", "P", "Ga", "P", "Ga", "P", "Ga", "P", "Ga", "P", "Ga", "P", "Ga", "P", "Ga", "P", "Ga", "P", "Ga", "P", "Ga", "P", "Ga", "P", "Ga", "P", "Ga", "P", "Ga", "P", "Ga", "P", "Ga", "P", "Ga", "P", "Ga", "P", "Ga", "P", "Ga", "P", "Ga", "P", "P", "P", "P", "P", "Ga", "Ga", "Ga", "Ga", "Ga", "Ga", "Ga", "Ga", "P", "P", "P", "P", "P", "P", "P", "Ga", "Ga", "P", "Ga", "Ga", "Ga", "P", "Ga", "Ga", "P", "P", "P", "P", "Re", "Re", "Re", "Re", "Re", "Re", "Re", "Re", "Re", "Re", "Re", "Re", "Re", "Re", "Re", "Re", "Re", "Re", "Re", "Re", "Re", "Re", "Re", "Re", "Re", "Re", "Re", "Re", "Re", "Re", "Re", "Re", "Re", "Re", "Re", "Re", "Re", "Re", "Re", "Re", "Re", "Re", "Re", "Re", "Re", "Re", "Re", "Re", "Re", "Re", "Re", "Re", "Re", "Re", "Re", "Re", "Re", "Re", "Re", "Re"], "cartesian_positions_angstrom": [[1.733, 5.584, -17.747], [-3.404, 5.564, -17.776], [-9.167, 8.297, -17.75], [-4.044, 8.308, -17.774], [-8.56, 5.577, -17.8], [-2.744, 2.822, -17.73], [-7.267, 10.238, -17.483], [-0.859, 4.836, -17.48], [-6.602, 7.542, -17.48], [-1.494, 7.534, -17.415], [-5.987, 4.814, -17.446], [-0.197, 2.072, -17.396], [0.937, 3.885, -15.739], [-4.182, 3.881, -15.688], [-9.982, 6.584, -15.609], [-5.441, 9.349, -15.68], [-4.749, 6.613, -15.62], [0.404, 6.654, -15.538], [2.853, 5.801, -15.42], [-7.408, 5.936, -15.485], [-2.976, 8.629, -15.427], [-1.693, 3.213, -15.391], [-8.084, 8.609, -15.404], [-2.267, 5.863, -15.39], [-5.744, 4.924, -14.128], [-6.289, 7.708, -14.074], [-1.279, 7.606, -14.062], [-9.788, 8.123, -13.87], [-0.371, 4.791, -13.752], [-7.144, 10.473, -13.64], [-1.881, 1.638, -13.656], [-8.421, 5.019, -13.434], [-3.404, 4.985, -13.398], [-1.831, 8.218, -11.724], [-5.905, 8.035, -11.635], [1.906, 2.967, -11.54], [-1.866, 2.62, -11.46], [-0.093, 4.184, -11.495], [-7.638, 9.631, -11.493], [-3.933, 9.351, -11.513], [-3.744, 4.028, -11.361], [-9.603, 6.873, -9.714], [-5.829, 6.709, -9.685], [-1.933, 6.893, -9.699], [-1.913, 1.305, -9.552], [-7.763, 5.371, -9.653], [-7.645, 10.946, -9.581], [-0.058, 5.505, -9.576], [-3.817, 5.496, -9.565], [-5.805, 8.12, -7.751], [-9.617, 8.195, -7.744], [-1.935, 8.216, -7.738], [-1.929, 2.731, -7.681], [-7.68, 9.542, -7.699], [-7.753, 4.067, -7.703], [-0.004, 4.09, -7.7], [-3.844, 4.108, -7.674], [-7.727, 5.442, -5.783], [-5.794, 6.801, -5.788], [-3.853, 5.463, -5.761], [-1.927, 6.832, -5.803], [0.01, 0.002, -5.775], [-9.634, 6.831, -5.8], [-0.006, 5.453, -5.777], [-1.925, 1.357, -5.769], [-5.781, 8.175, -3.854], [-7.708, 4.088, -3.854], [-5.781, 2.725, -3.854], [-3.854, 4.088, -3.854], [1.927, 2.725, -3.854], [-7.708, 9.538, -3.854], [-1.927, 2.725, -3.854], [0.0, 4.088, -3.854], [-7.708, 5.45, -1.927], [-5.781, 6.812, -1.927], [-3.854, 5.45, -1.927], [-1.927, 6.812, -1.927], [0.0, 0.0, -1.927], [-9.634, 6.812, -1.927], [0.0, 5.45, -1.927], [-1.927, 1.362, -1.927], [-5.781, 8.175, 0.0], [-7.708, 4.088, 0.0], [-1.927, 8.175, 0.0], [-3.854, 4.088, 0.0], [1.927, 2.725, 0.0], [-7.708, 9.538, 0.0], [-1.927, 2.725, 0.0], [0.0, 4.088, 0.0], [-7.708, 5.45, 1.927], [-5.781, 6.812, 1.927], [-3.854, 5.45, 1.927], [-1.927, 6.812, 1.927], [0.0, 0.0, 1.927], [-9.634, 6.812, 1.927], [0.0, 5.45, 1.927], [-1.927, 1.362, 1.927], [-5.781, 8.175, 3.854], [-7.708, 4.088, 3.854], [-5.781, 2.725, 3.854], [-3.854, 4.088, 3.854], [1.927, 2.725, 3.854], [-7.708, 9.538, 3.854], [-1.927, 2.725, 3.854], [0.0, 4.088, 3.854], [-7.722, 5.45, 5.771], [-5.79, 6.806, 5.774], [-3.851, 5.453, 5.772], [-1.93, 6.823, 5.78], [-0.005, 0.003, 5.788], [-9.639, 6.828, 5.805], [-0.018, 5.443, 5.776], [-1.942, 1.352, 5.79], [-0.042, 4.062, 7.689], [-7.73, 4.074, 7.682], [-3.839, 4.1, 7.7], [-7.71, 9.558, 7.734], [-1.917, 8.199, 7.697], [-5.806, 8.171, 7.692], [-9.649, 8.202, 7.741], [-1.954, 2.677, 7.745], [-7.795, 5.465, 9.567], [-3.825, 5.53, 9.57], [-0.044, 5.381, 9.619], [-7.678, 10.912, 9.677], [-5.829, 6.758, 9.576], [-1.898, 6.858, 9.632], [-1.965, 1.265, 9.679], [-9.645, 6.881, 9.704], [-0.072, 3.905, 11.475], [-7.83, 4.095, 11.444], [-3.804, 4.19, 11.461], [-1.933, 8.394, 11.416], [-5.744, 8.002, 11.544], [-7.619, 9.531, 11.605], [-2.093, 2.583, 11.626], [-9.574, 8.152, 11.742], [-0.332, 4.958, 13.463], [-7.514, 10.617, 13.54], [-3.448, 4.856, 13.664], [-8.29, 4.607, 13.676], [-1.868, 7.87, 13.667], [-5.581, 7.01, 13.722], [-2.604, 1.866, 13.944], [-9.131, 7.526, 14.025], [-7.28, 6.469, 15.255], [-0.853, 1.005, 15.249], [-2.097, 6.314, 15.314], [-1.494, 3.668, 15.347], [-7.951, 9.184, 15.332], [-9.895, 5.651, 15.469], [-6.597, 3.8, 15.353], [-4.159, 2.92, 15.484], [-4.76, 5.709, 15.627], [-5.358, 8.415, 15.604], [0.443, 5.69, 15.687], [0.906, 2.926, 15.634], [2.238, 4.768, 17.333], [-3.587, 7.492, 17.302], [-8.077, 4.811, 17.368], [-2.27, 2.054, 17.374], [-8.726, 7.491, 17.384], [-2.95, 4.755, 17.403], [0.259, 1.26, 17.633], [-1.025, 6.754, 17.641], [-6.799, 9.449, 17.662], [-6.194, 6.726, 17.661], [-5.524, 3.994, 17.68], [-0.409, 4.025, 17.718], [-4.293, 5.857, 19.468], [-4.92, 8.571, 19.452], [-9.435, 5.842, 19.48], [1.491, 3.124, 19.463], [0.852, 5.842, 19.474], [-3.639, 3.123, 19.482], [-6.901, 5.068, 19.79], [-7.551, 7.785, 19.79], [3.374, 5.066, 19.795], [-1.114, 2.332, 19.802], [-1.766, 5.065, 19.805], [-2.405, 7.792, 19.803], [-5.66, 6.907, 21.569], [-6.305, 9.623, 21.572], [0.757, 1.451, 21.567], [0.12, 4.177, 21.584], [-0.531, 6.902, 21.575], [-5.02, 4.173, 21.568], [-8.274, 6.123, 21.898], [-8.922, 8.844, 21.892], [1.999, 6.121, 21.904], [-2.495, 3.388, 21.904], [-3.138, 6.121, 21.901], [-3.77, 8.84, 21.896], [-7.032, 7.953, 23.68], [-7.687, 10.683, 23.681], [-0.622, 2.509, 23.682], [-1.263, 5.23, 23.677], [-1.891, 7.964, 23.683], [-6.381, 5.229, 23.681], [-9.672, 7.181, 23.999], [1.272, 4.438, 24.011], [0.624, 7.166, 24.004], [-3.856, 4.443, 24.01], [-4.495, 7.17, 24.0], [-5.152, 9.9, 23.976]]}}, {"contact_face": "(0001)", "contact_strains_percent": [0.8, -1.2], "area_angstrom2": 105.0, "formula": "Ga75P76Re96", "electron_barrier_eV": 0.95, "hole_barrier_eV": 1.28, "interface_energy_J_per_m2": 1.37, "rough_electron_barriers_at_the_semiconductors_upper_and_lower_faces_from_the_field_in_its_middle_eV": [1.01, 0.89], "k_mesh": [6, 2, 1], "largest_force_eV_per_angstrom": 0.152, "relaxation_settled": true, "thickest_mixed_layer_angstrom": 0.0, "contact_atoms": 96, "contact_atoms_over_3.6_angstrom_from_the_semiconductors": 64, "structure_from_the_learned_potential": {"lattice_angstrom": [[0.0, 5.45, 0.0], [-19.269, 0.0, 0.0], [-5.786, 1.432, 42.421]], "species": ["Re", "Re", "Re", "Re", "Re", "Re", "Re", "Re", "Re", "Re", "Re", "Re", "Re", "Re", "Re", "Re", "Re", "Re", "Re", "Re", "Re", "Re", "Re", "Re", "Re", "Re", "Re", "Re", "Re", "Re", "Re", "Re", "P", "P", "P", "P", "P", "Ga", "Ga", "Ga", "Ga", "Ga", "Ga", "Ga", "P", "Ga", "Ga", "P", "Ga", "P", "P", "P", "P", "P", "P", "P", "P", "Ga", "Ga", "Ga", "Ga", "Ga", "Ga", "Ga", "Ga", "Ga", "Ga", "P", "P", "P", "P", "P", "Ga", "P", "Ga", "P", "Ga", "P", "Ga", "P", "Ga", "P", "Ga", "P", "Ga", "P", "Ga", "P", "Ga", "P", "Ga", "P", "Ga", "P", "Ga", "P", "Ga", "P", "Ga", "P", "Ga", "P", "Ga", "P", "Ga", "P", "Ga", "P", "Ga", "P", "Ga", "P", "Ga", "P", "Ga", "P", "Ga", "P", "Ga", "P", "Ga", "P", "Ga", "P", "Ga", "P", "Ga", "P", "Ga", "P", "Ga", "P", "Ga", "P", "Ga", "P", "Ga", "P", "Ga", "P", "Ga", "P", "P", "P", "P", "P", "P", "Ga", "Ga", "Ga", "Ga", "Ga", "Ga", "Ga", "Ga", "Ga", "Ga", "P", "P", "P", "P", "P", "P", "P", "P", "P", "Ga", "P", "Ga", "Ga", "Ga", "Ga", "Ga", "Ga", "Ga", "Ga", "Ga", "P", "P", "P", "P", "P", "P", "Re", "Re", "Re", "Re", "Re", "Re", "Re", "Re", "Re", "Re", "Re", "Re", "Re", "Re", "Re", "Re", "Re", "Re", "Re", "Re", "Re", "Re", "Re", "Re", "Re", "Re", "Re", "Re", "Re", "Re", "Re", "Re", "Re", "Re", "Re", "Re", "Re", "Re", "Re", "Re", "Re", "Re", "Re", "Re", "Re", "Re", "Re", "Re", "Re", "Re", "Re", "Re", "Re", "Re", "Re", "Re", "Re", "Re", "Re", "Re", "Re", "Re", "Re", "Re"], "cartesian_positions_angstrom": [[-9.454, 5.456, -17.903], [-2.226, 4.114, -17.876], [-4.615, 5.437, -17.864], [-16.686, 4.134, -17.858], [-19.065, 2.735, -17.86], [-11.837, 4.136, -17.858], [-14.257, 2.723, -17.834], [-14.264, 5.519, -17.817], [-19.057, 5.492, -17.816], [-7.027, 1.4, -17.81], [-11.856, 1.403, -17.8], [-2.191, 1.409, -17.808], [-9.428, 2.729, -17.793], [-7.006, 4.065, -17.794], [-16.654, 1.395, -17.779], [-4.614, 2.74, -17.768], [-15.072, 4.121, -15.813], [-0.657, 4.05, -15.804], [-7.91, 5.447, -15.812], [-5.42, 1.336, -15.716], [-12.687, 2.807, -15.692], [-17.516, 2.798, -15.688], [-10.281, 1.274, -15.68], [-2.994, 5.507, -15.704], [-12.731, 5.504, -15.641], [-3.002, 2.808, -15.609], [-10.25, 4.082, -15.591], [-17.491, 5.454, -15.567], [-0.61, 1.397, -15.566], [-5.445, 4.093, -15.521], [-7.813, 2.673, -15.435], [-15.061, 1.436, -15.387], [-9.585, 2.539, -13.85], [-6.05, 2.449, -13.768], [-2.213, 1.487, -13.773], [-13.288, 1.591, -13.752], [-16.938, 1.614, -13.739], [-19.158, 5.175, -13.62], [-15.661, 5.007, -13.572], [-7.27, 4.732, -13.571], [-11.507, 4.896, -13.556], [-3.915, 4.724, -13.553], [-1.961, 2.592, -11.639], [-17.315, 2.666, -11.608], [-0.018, 4.001, -11.637], [-13.434, 2.646, -11.61], [-9.601, 2.853, -11.516], [-15.379, 4.026, -11.531], [-5.798, 2.754, -11.422], [-11.576, 4.112, -11.418], [-3.826, 4.02, -11.401], [-7.659, 4.167, -11.366], [-17.349, 1.305, -9.693], [-9.638, 1.408, -9.651], [-1.876, 1.323, -9.659], [-13.506, 1.37, -9.636], [-5.744, 1.342, -9.583], [-19.258, 5.369, -9.672], [-15.405, 5.432, -9.623], [-11.572, 5.514, -9.55], [-3.807, 5.461, -9.551], [-7.707, 5.541, -9.507], [-17.34, 2.687, -7.733], [-1.898, 2.705, -7.712], [-13.494, 2.743, -7.698], [-9.639, 2.755, -7.695], [-5.763, 2.75, -7.675], [-19.25, 4.062, -7.725], [-15.428, 4.074, -7.711], [-11.565, 4.104, -7.681], [-3.822, 4.073, -7.672], [-7.703, 4.096, -7.667], [-11.564, 0.016, -5.754], [-13.493, 1.364, -5.79], [-7.706, 0.016, -5.75], [-9.636, 1.37, -5.789], [-3.838, 0.008, -5.757], [-5.772, 1.361, -5.779], [0.011, -0.012, -5.782], [-1.911, 1.354, -5.789], [-15.419, -0.003, -5.773], [-17.34, 1.355, -5.795], [-9.634, 2.725, -3.854], [-11.561, 4.088, -3.854], [-5.781, 2.725, -3.854], [-7.708, 4.088, -3.854], [-1.927, 2.725, -3.854], [-3.854, 4.088, -3.854], [-17.342, 2.725, -3.854], [0.0, 4.088, -3.854], [-13.488, 2.725, -3.854], [-15.415, 4.088, -3.854], [-7.708, 0.0, -1.927], [-9.634, 1.362, -1.927], [-3.854, 0.0, -1.927], [-5.781, 1.362, -1.927], [-19.269, 0.0, -1.927], [-1.927, 1.362, -1.927], [-15.415, 0.0, -1.927], [-17.342, 1.362, -1.927], [-11.561, 0.0, -1.927], [-13.488, 1.362, -1.927], [-5.781, 2.725, 0.0], [-7.708, 4.088, 0.0], [-1.927, 2.725, 0.0], [-3.854, 4.088, 0.0], [-17.342, 2.725, 0.0], [0.0, 4.088, 0.0], [-13.488, 2.725, 0.0], [-15.415, 4.088, 0.0], [-9.634, 2.725, 0.0], [-11.561, 4.088, 0.0], [-3.854, 0.0, 1.927], [-5.781, 1.362, 1.927], [-19.269, 0.0, 1.927], [-1.927, 1.362, 1.927], [-15.415, 0.0, 1.927], [-17.342, 1.362, 1.927], [-11.561, 0.0, 1.927], [-13.488, 1.362, 1.927], [-7.708, 0.0, 1.927], [-9.634, 1.362, 1.927], [-1.927, 2.725, 3.854], [-3.854, 4.088, 3.854], [-17.342, 2.725, 3.854], [0.0, 4.088, 3.854], [-13.488, 2.725, 3.854], [-15.415, 4.088, 3.854], [-9.634, 2.725, 3.854], [-11.561, 4.088, 3.854], [-5.781, 2.725, 3.854], [-7.708, 4.088, 3.854], [-0.01, -0.001, 5.764], [-1.929, 1.358, 5.798], [-15.416, 0.02, 5.758], [-17.348, 1.362, 5.782], [-11.565, 0.004, 5.762], [-13.49, 1.37, 5.789], [-7.713, -0.002, 5.767], [-9.643, 1.357, 5.789], [-3.851, -0.009, 5.778], [-5.781, 1.351, 5.783], [-7.73, 4.053, 7.668], [-0.008, 4.068, 7.682], [-11.572, 4.092, 7.692], [-3.842, 4.064, 7.704], [-15.421, 4.113, 7.692], [-17.331, 2.75, 7.681], [-13.506, 2.754, 7.697], [-5.78, 2.715, 7.707], [-9.652, 2.708, 7.721], [-1.937, 2.689, 7.746], [-19.227, 5.501, 9.526], [-11.616, 5.518, 9.552], [-7.73, 5.426, 9.559], [-15.421, 5.461, 9.612], [-3.86, 5.381, 9.654], [-5.79, 1.244, 9.574], [-17.32, 1.391, 9.618], [-13.534, 1.399, 9.643], [-9.659, 1.35, 9.681], [-1.917, 1.314, 9.712], [-7.667, 4.007, 11.395], [-3.936, 3.826, 11.425], [-11.639, 4.13, 11.427], [-19.203, 4.18, 11.432], [-9.668, 2.847, 11.517], [-15.412, 4.082, 11.548], [-1.854, 2.806, 11.557], [-17.341, 2.724, 11.55], [-5.924, 2.434, 11.555], [-13.49, 2.673, 11.628], [-19.21, 5.103, 13.554], [-6.98, 4.548, 13.553], [-11.614, 4.899, 13.576], [-15.8, 5.084, 13.575], [-4.306, 4.448, 13.599], [-6.946, 1.514, 13.728], [-17.075, 1.695, 13.721], [-13.437, 1.642, 13.794], [-9.82, 2.668, 13.865], [-4.045, 1.382, 13.876], [-1.424, 2.681, 13.903], [-15.231, 1.515, 15.398], [-8.014, 2.823, 15.424], [-3.178, 2.828, 15.523], [-17.611, 5.522, 15.549], [-12.827, 5.585, 15.649], [-10.365, 4.195, 15.655], [-5.618, 1.44, 15.702], [-0.764, 4.128, 15.716], [-0.762, 1.344, 15.701], [-12.794, 2.905, 15.686], [-10.397, 1.404, 15.728], [-7.993, 5.56, 15.735], [-3.155, 5.514, 15.754], [-17.6, 2.826, 15.743], [-5.604, 4.145, 15.814], [-15.156, 4.188, 15.819], [-8.804, 1.496, 17.806], [-16.043, 5.587, 17.8], [-13.647, 1.489, 17.81], [-18.432, 1.453, 17.807], [-1.59, 2.798, 17.845], [-11.212, 2.827, 17.823], [-16.029, 2.803, 17.83], [-6.4, 5.548, 17.849], [-3.969, 1.46, 17.851], [-8.805, 4.184, 17.849], [-6.423, 2.809, 17.875], [-3.983, 4.169, 17.895], [-18.434, 4.207, 17.884], [-1.576, 5.531, 17.888], [-11.24, 5.54, 17.9], [-13.607, 4.208, 17.9], [-15.216, 1.463, 20.135], [-15.24, 4.193, 20.055], [-12.829, 5.564, 20.116], [-10.402, 1.462, 20.098], [-12.812, 2.814, 20.1], [-10.41, 4.177, 20.099], [-8.012, 5.552, 20.094], [-5.581, 1.458, 20.102], [-8.004, 2.824, 20.13], [-5.592, 4.18, 20.109], [-3.179, 5.55, 20.124], [-0.76, 1.458, 20.1], [-3.172, 2.816, 20.119], [-0.77, 4.18, 20.117], [-17.624, 5.558, 20.122], [-17.629, 2.822, 20.078], [-13.608, 1.454, 22.377], [-13.634, 4.18, 22.315], [-11.219, 5.534, 22.32], [-8.808, 1.465, 22.338], [-11.214, 2.821, 22.362], [-8.82, 4.183, 22.333], [-6.396, 5.551, 22.34], [-3.99, 1.474, 22.347], [-6.404, 2.817, 22.318], [-3.982, 4.178, 22.348], [-1.568, 5.554, 22.368], [-18.442, 1.475, 22.342], [-1.59, 2.824, 22.319], [-18.44, 4.19, 22.338], [-16.025, 5.532, 22.326], [-16.037, 2.834, 22.341]]}, "structure_relaxed_in_r2scan": {"lattice_angstrom": [[0.0, 5.45, 0.0], [-19.269, 0.0, 0.0], [-5.755, 1.44, 42.482]], "species": ["Re", "Re", "Re", "Re", "Re", "Re", "Re", "Re", "Re", "Re", "Re", "Re", "Re", "Re", "Re", "Re", "Re", "Re", "Re", "Re", "Re", "Re", "Re", "Re", "Re", "Re", "Re", "Re", "Re", "Re", "Re", "Re", "P", "P", "P", "P", "P", "Ga", "Ga", "Ga", "Ga", "Ga", "Ga", "Ga", "P", "Ga", "Ga", "P", "Ga", "P", "P", "P", "P", "P", "P", "P", "P", "Ga", "Ga", "Ga", "Ga", "Ga", "Ga", "Ga", "Ga", "Ga", "Ga", "P", "P", "P", "P", "P", "Ga", "P", "Ga", "P", "Ga", "P", "Ga", "P", "Ga", "P", "Ga", "P", "Ga", "P", "Ga", "P", "Ga", "P", "Ga", "P", "Ga", "P", "Ga", "P", "Ga", "P", "Ga", "P", "Ga", "P", "Ga", "P", "Ga", "P", "Ga", "P", "Ga", "P", "Ga", "P", "Ga", "P", "Ga", "P", "Ga", "P", "Ga", "P", "Ga", "P", "Ga", "P", "Ga", "P", "Ga", "P", "Ga", "P", "Ga", "P", "Ga", "P", "Ga", "P", "Ga", "P", "Ga", "P", "Ga", "P", "P", "P", "P", "P", "P", "Ga", "Ga", "Ga", "Ga", "Ga", "Ga", "Ga", "Ga", "Ga", "Ga", "P", "P", "P", "P", "P", "P", "P", "P", "P", "Ga", "P", "Ga", "Ga", "Ga", "Ga", "Ga", "Ga", "Ga", "Ga", "Ga", "P", "P", "P", "P", "P", "P", "Re", "Re", "Re", "Re", "Re", "Re", "Re", "Re", "Re", "Re", "Re", "Re", "Re", "Re", "Re", "Re", "Re", "Re", "Re", "Re", "Re", "Re", "Re", "Re", "Re", "Re", "Re", "Re", "Re", "Re", "Re", "Re", "Re", "Re", "Re", "Re", "Re", "Re", "Re", "Re", "Re", "Re", "Re", "Re", "Re", "Re", "Re", "Re", "Re", "Re", "Re", "Re", "Re", "Re", "Re", "Re", "Re", "Re", "Re", "Re", "Re", "Re", "Re", "Re"], "cartesian_positions_angstrom": [[-9.468, 5.441, -17.942], [-2.226, 4.104, -17.839], [-4.631, 5.44, -17.855], [-16.695, 4.125, -17.864], [-19.09, 2.725, -17.837], [-11.861, 4.105, -17.887], [-14.278, 2.696, -17.836], [-14.293, 5.486, -17.82], [-19.08, 5.478, -17.804], [-7.053, 1.395, -17.829], [-11.858, 1.388, -17.834], [-2.222, 1.398, -17.794], [-9.442, 2.729, -17.777], [-7.04, 4.076, -17.794], [-16.672, 1.394, -17.768], [-4.632, 2.742, -17.798], [-15.085, 4.063, -15.814], [-0.648, 4.051, -15.771], [-7.926, 5.45, -15.824], [-5.451, 1.352, -15.774], [-12.712, 2.784, -15.734], [-17.525, 2.778, -15.705], [-10.277, 1.295, -15.728], [-3.012, 5.508, -15.723], [-12.728, 5.49, -15.755], [-3.019, 2.788, -15.641], [-10.288, 4.059, -15.652], [-17.504, 5.459, -15.658], [-0.623, 1.397, -15.642], [-5.462, 4.085, -15.586], [-7.838, 2.701, -15.456], [-15.068, 1.368, -15.368], [-9.631, 2.56, -13.872], [-6.09, 2.415, -13.812], [-2.226, 1.476, -13.782], [-13.254, 1.547, -13.787], [-16.995, 1.616, -13.715], [-19.142, 5.398, -13.592], [-15.745, 5.023, -13.575], [-7.169, 4.821, -13.582], [-11.322, 5.176, -13.606], [-3.878, 4.559, -13.604], [-1.954, 2.565, -11.644], [-17.332, 2.683, -11.59], [-0.028, 4.028, -11.677], [-13.41, 2.683, -11.666], [-9.612, 2.894, -11.529], [-15.387, 4.021, -11.546], [-5.824, 2.737, -11.439], [-11.566, 4.185, -11.494], [-3.83, 3.968, -11.405], [-7.651, 4.18, -11.385], [-17.358, 1.307, -9.678], [-9.642, 1.425, -9.659], [-1.873, 1.313, -9.644], [-13.495, 1.404, -9.66], [-5.747, 1.335, -9.581], [-19.264, 5.355, -9.684], [-15.393, 5.457, -9.655], [-11.574, 5.518, -9.588], [-3.811, 5.449, -9.586], [-7.715, 5.543, -9.527], [-17.333, 2.69, -7.738], [-1.903, 2.696, -7.718], [-13.493, 2.749, -7.719], [-9.645, 2.758, -7.71], [-5.765, 2.749, -7.692], [-19.251, 4.055, -7.722], [-15.425, 4.09, -7.727], [-11.568, 4.119, -7.693], [-3.822, 4.075, -7.683], [-7.708, 4.1, -7.675], [-11.565, 0.014, -5.767], [-13.494, 1.372, -5.792], [-7.708, 0.012, -5.762], [-9.637, 1.374, -5.789], [-3.842, 0.001, -5.771], [-5.773, 1.364, -5.779], [0.012, -0.014, -5.793], [-1.913, 1.353, -5.781], [-15.414, -0.005, -5.786], [-17.337, 1.357, -5.789], [-9.634, 2.725, -3.854], [-11.561, 4.088, -3.854], [-5.781, 2.725, -3.854], [-7.708, 4.088, -3.854], [-1.927, 2.725, -3.854], [-3.854, 4.088, -3.854], [-17.342, 2.725, -3.854], [0.0, 4.088, -3.854], [-13.488, 2.725, -3.854], [-15.415, 4.088, -3.854], [-7.708, 0.0, -1.927], [-9.634, 1.362, -1.927], [-3.854, 0.0, -1.927], [-5.781, 1.362, -1.927], [-19.269, 0.0, -1.927], [-1.927, 1.362, -1.927], [-15.415, 0.0, -1.927], [-17.342, 1.362, -1.927], [-11.561, 0.0, -1.927], [-13.488, 1.362, -1.927], [-5.781, 2.725, 0.0], [-7.708, 4.088, 0.0], [-1.927, 2.725, 0.0], [-3.854, 4.088, 0.0], [-17.342, 2.725, 0.0], [0.0, 4.088, 0.0], [-13.488, 2.725, 0.0], [-15.415, 4.088, 0.0], [-9.634, 2.725, 0.0], [-11.561, 4.088, 0.0], [-3.854, 0.0, 1.927], [-5.781, 1.362, 1.927], [-19.269, 0.0, 1.927], [-1.927, 1.362, 1.927], [-15.415, 0.0, 1.927], [-17.342, 1.362, 1.927], [-11.561, 0.0, 1.927], [-13.488, 1.362, 1.927], [-7.708, 0.0, 1.927], [-9.634, 1.362, 1.927], [-1.927, 2.725, 3.854], [-3.854, 4.088, 3.854], [-17.342, 2.725, 3.854], [0.0, 4.088, 3.854], [-13.488, 2.725, 3.854], [-15.415, 4.088, 3.854], [-9.634, 2.725, 3.854], [-11.561, 4.088, 3.854], [-5.781, 2.725, 3.854], [-7.708, 4.088, 3.854], [-0.006, 0.0, 5.772], [-1.926, 1.363, 5.792], [-15.414, 0.019, 5.768], [-17.345, 1.367, 5.78], [-11.564, 0.001, 5.773], [-13.488, 1.374, 5.787], [-7.712, -0.001, 5.777], [-9.642, 1.361, 5.789], [-3.85, -0.004, 5.783], [-5.779, 1.36, 5.784], [-7.727, 4.06, 7.678], [-0.001, 4.08, 7.687], [-11.569, 4.096, 7.699], [-3.837, 4.079, 7.704], [-15.419, 4.122, 7.699], [-17.327, 2.753, 7.692], [-13.506, 2.755, 7.709], [-5.774, 2.73, 7.717], [-9.651, 2.71, 7.734], [-1.93, 2.704, 7.744], [-19.227, 5.505, 9.548], [-11.611, 5.514, 9.578], [-7.717, 5.434, 9.575], [-15.425, 5.471, 9.633], [-3.846, 5.409, 9.654], [-5.782, 1.264, 9.569], [-17.326, 1.407, 9.625], [-13.53, 1.401, 9.642], [-9.649, 1.355, 9.687], [-1.905, 1.344, 9.699], [-7.649, 4.022, 11.416], [-3.938, 3.866, 11.42], [-11.635, 4.127, 11.45], [-19.206, 4.238, 11.485], [-9.661, 2.86, 11.528], [-15.412, 4.082, 11.561], [-1.847, 2.84, 11.551], [-17.353, 2.749, 11.567], [-5.893, 2.45, 11.559], [-13.486, 2.666, 11.645], [-19.331, 5.271, 13.607], [-7.025, 4.501, 13.608], [-11.62, 4.912, 13.625], [-15.874, 5.082, 13.584], [-4.282, 4.416, 13.62], [-6.931, 1.496, 13.776], [-17.05, 1.714, 13.741], [-13.386, 1.625, 13.818], [-9.804, 2.656, 13.897], [-4.062, 1.38, 13.867], [-1.446, 2.71, 13.91], [-15.215, 1.486, 15.394], [-7.993, 2.837, 15.461], [-3.191, 2.834, 15.56], [-17.614, 5.528, 15.612], [-12.814, 5.586, 15.735], [-10.351, 4.17, 15.717], [-5.598, 1.453, 15.778], [-0.76, 4.123, 15.759], [-0.75, 1.381, 15.716], [-12.803, 2.892, 15.732], [-10.404, 1.418, 15.762], [-7.97, 5.583, 15.813], [-3.166, 5.532, 15.794], [-17.591, 2.82, 15.774], [-5.582, 4.174, 15.834], [-15.154, 4.169, 15.822], [-8.808, 1.499, 17.828], [-16.027, 5.562, 17.791], [-13.646, 1.47, 17.805], [-18.431, 1.442, 17.821], [-1.579, 2.794, 17.817], [-11.219, 2.818, 17.85], [-16.017, 2.783, 17.825], [-6.386, 5.558, 17.909], [-3.966, 1.465, 17.848], [-8.798, 4.177, 17.861], [-6.424, 2.828, 17.874], [-3.982, 4.165, 17.898], [-18.421, 4.186, 17.883], [-1.57, 5.53, 17.9], [-11.213, 5.541, 17.912], [-13.611, 4.198, 17.945], [-15.195, 1.452, 20.209], [-15.22, 4.181, 20.102], [-12.808, 5.552, 20.166], [-10.386, 1.459, 20.185], [-12.793, 2.812, 20.178], [-10.389, 4.175, 20.17], [-7.992, 5.549, 20.168], [-5.567, 1.459, 20.174], [-7.983, 2.823, 20.213], [-5.575, 4.178, 20.183], [-3.167, 5.542, 20.184], [-0.753, 1.452, 20.164], [-3.165, 2.816, 20.192], [-0.761, 4.17, 20.166], [-17.608, 5.545, 20.174], [-17.614, 2.808, 20.131], [-13.608, 1.452, 22.388], [-13.633, 4.183, 22.299], [-11.216, 5.54, 22.319], [-8.792, 1.465, 22.353], [-11.205, 2.824, 22.366], [-8.808, 4.188, 22.345], [-6.393, 5.552, 22.338], [-3.972, 1.462, 22.353], [-6.4, 2.814, 22.342], [-3.976, 4.178, 22.349], [-1.56, 5.538, 22.352], [-18.433, 1.466, 22.329], [-1.585, 2.81, 22.314], [-18.435, 4.177, 22.315], [-16.023, 5.528, 22.326], [-16.022, 2.822, 22.328]]}}], "notes_on_the_results": {"notes": ["the search could add or remove atoms at the chemical potentials given, as if from a reservoir, and the interface energy includes what that gained; had the two crystals been their only source, with pure elements left over, the same cells would give 1.36 J/m², or less if those elements reacted in turn"]}, "run_times": ["structure search with the learned potential PET-MAD, 8 runs (196 to 249 atoms): 774 to 1,464 s each on 16 vCPUs (AMD EPYC).", "r²SCAN relaxation in our DFT code (205 atoms): 866 s on 16 vCPUs (Intel Xeon).", "r²SCAN single point in our DFT code (205 atoms): 260 s on 60 vCPUs (AMD EPYC).", "r²SCAN relaxation in our DFT code (247 atoms): 1,112 s on 60 vCPUs (AMD EPYC).", "r²SCAN single point in our DFT code (247 atoms): 550 s on 60 vCPUs (Intel Xeon)."]}